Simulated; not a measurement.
{"title": "A matched pair for the selective deposition of Mo: MoO₂Cl₂, with no inhibitor, on H-terminated Si(110) and on HfO₂", "precursor": "MoO₂Cl₂ [dichlorodioxomolybdenum]", "co-reactant": "H₂ [hydrogen]", "series": ["Selective deposition: MoO₂Cl₂ [dichlorodioxomolybdenum], with no inhibitor, on two surfaces. The first is each member in turn, and the second is amorphous HfO₂ with 6.7 OH per nm²"], "method": "Plane-wave PAW DFT, on periodic slabs. Learned potentials quenched any glass and proposed the poses and paths, and r²SCAN+rVV10 refined the lowest, so it gives the structures, bond lengths and charges. The other functionals' energies are single points on those structures, with hybrids only where the slab has a gap. A lower pose or path may exist, and only a few sorts of first reaction were searched.", "known_errors": "Such calculations failed our test of whether they predict a measured selectivity. A kinetic rule, which we fixed beforehand, turned their energies into a call of growth on one surface, on the other, or with no selectivity. It was right for 22 of 50 published cases (44%), where always saying “no selectivity” is right for 25. Of the 25 selective cases it got 6 and had 3 backwards, and it called 9 of the other 25 selective. Where all the functionals agreed it was right for 19 of 38. On 24 further cases it got 11, as does that same guess. This tests the slabs, the energies and that rule together, and says nothing of any one energy's accuracy. The simpler comparisons of rates that are given here weren't tested themselves, and neither they nor the methods' agreement should be read as a forecast of whether or where a film grows. Each surface is one small, ideal patch, which is taken to stay as it is. A rate is that of the most reactive site that was found, however scarce, so a face with few such sites can seem as reactive as one with many. Steps, grain boundaries, dirt, later reactions, the precursor's decomposition in the gas and the growth of nuclei are left out, so a ratio of first steps' rates isn't a film's selectivity. This method's transition states missed our check against measurements: r²SCAN+rVV10 put 18 of 19, mostly of small molecules on silicon and metals, lower against the gas than experiments do, and was off by 0.38 eV on average (76% of their mean size, or 3.7 decades in a rate at 250 °C), and rev-vdW-DF2 by 0.30 eV (59%). A second check judged r²SCAN+rVV10's mean errors by pass marks that we fixed beforehand. Its measurements are mostly of small molecules, and its desorptions mostly of weakly bound ones, near 200 K. The 55 free-energy barriers to desorption from metals were 22% off, mostly too high, which passes, but is no better than guessing one value for all (rev-vdW-DF2 was 30% off, mostly too low, and misses). Without Au and Ag r²SCAN+rVV10's error is 32%, which would miss. The 31 on bare oxides and graphite were 18% off, which passes (rev-vdW-DF2 was 29% off, and misses). The 20 prefactors of desorption were 1.5 decades off, mostly too high, which only just passes, but is no better than guessing one value for all. The 16 free-energy barriers to a first reaction on metals were 26% off, mostly too low, which misses (rev-vdW-DF2 was 26% off, mostly too low, and misses). The 14 free-energy barriers to a layer's decomposition on metals were 51% off, mostly too high, which misses, and is no better than guessing one value for all (rev-vdW-DF2 was 50% off, and misses). The worst was four times too high, in a perfect layer that left its fragments no free site, and 3 more layers gave no value. The 10 chances that a precursor reacts at a collision were 4.2 decades off, too high in 8, which misses, and is no better than guessing one value for all (rev-vdW-DF2 was 4.0 decades off, too high in 8, and misses). About half of those references are our estimates from the dose that saturates a face, whereas the calculation is for its best site. The 12 chances that H₂ or CH₄ reacts at a collision with a metal were 1.6 decades off, too high in 12, which passes (rev-vdW-DF2 was 1.0 decades off, too high in 10, and passes). The 43 full layers' densities were 27% off, which misses. On metals the outcome was right for 42 of 43 molecules that react on heating, and 18 of 27 that leave whole, which misses. Another 5 of its slowest cases hadn't ended. No rate was checked for a precursor of Mo, Ru or Hf, on a native oxide, or for any precursor on a layer.", "definitions": "Energies are electronic ones, in eV, with no zero-point term. A binding energy, a top and a reaction energy count from the surface and the molecule apart, and are negative where they lie lower. A reaction's top is its highest saddle, or what stands in for one, and its products may lie higher still. Its barrier is that top above the whole molecule's bound state, as it's given. No barrier was searched between that state and the gas or a path's start, so the desorption barrier is taken as the binding's size. A reaction's values are those of the site where its path was followed, and its product may lie lower at another. A table of the fastest reaction's rates takes each method's own fastest at each temperature. A star marks what is bound to the surface, and ·H a molecule or ligand that has taken up a hydrogen.", "rates": {"about": "Rates are by transition-state theory, from each named method's energies on r²SCAN+rVV10's structures, with a value for each temperature. The spread is the range of the methods' logarithms. rev-vdW-DF2 and optB88-vdW are close kin, so their agreement shows little. Gases are ideal, with their translation, rigid rotation, symmetry number and spin. Calculated vibrations are r²SCAN+rVV10's harmonic ones, of the whole molecule and of the surface's light atoms that it engages. A small imaginary one counts as real, and any under 50 cm⁻¹ is raised to that. Estimated vibrations come from a rule of ours, which turns a gas's rigid motions into soft vibrations and is fitted to calculated ones, so their prefactors are only typical ones. On 919 calculated states, most of them outside that fit, it misses the free energy's thermal part by 12% on average (about 13-fold in a rate at 280 °C), and by far more with bulky ligands, so it's shifted to match a like calculated state where there is one. Where H₂ meets a precursor's fragment, the estimate for a top or an added product is instead the median of the like calculated ones, which misses those by 7% on average. Every site is taken to cover 0.2 nm², to match the calculated one, to ignore its neighbours and to trap each molecule that strikes it while it's empty. Desorption follows from that by detailed balance. “At once” marks a constant over kT/h, about 10¹³ s⁻¹, where this theory fails and no spread is given. A reaction's rate is how fast an unreacted site is converted for good, if that were its only reaction. A product can fall back until its by-product leaves, or until a further step uses it up, which is assumed to take a second. Only the time that a site spends unreacted is counted, so a rate can exceed that step's. The rate includes the wait for a molecule, so it can't exceed the collisions, and methods that all reach that limit may still differ on the barrier. Tunnelling, other conformers and a weakly bound molecule's free gliding are left out, so the spread isn't the whole error. These are single steps on an ideal face, and not rates of growth.", "celsius": [250, 400, 550], "pressures_Pa": {"precursor": 10, "co-reactant": 100}}, "surfaces": {"H-terminated Si(110)": {"is": "Si(110), with one H on each top Si atom", "slab's_band_edges_from_the_vacuum_eV": {"r²SCAN+rVV10": {"highest_filled": -5.3, "lowest_empty": -3.23}, "HSE06-D3(BJ)": {"highest_filled": -5.52, "lowest_empty": -3.02}}}, "HfO₂": {"is": "amorphous HfO₂ with 6.7 OH per nm²", "note": "This is one patch of 1.2 nm² of one glass, whose sites differ from each other and from other patches'.", "slab's_band_edges_from_the_vacuum_eV": {"r²SCAN+rVV10": {"highest_filled": -5.69, "lowest_empty": -1.4}, "HSE06-D3(BJ)": {"highest_filled": -6.39, "lowest_empty": -1.07}}}}, "precursor_on_the_clean_surfaces": {"H-terminated Si(110)": {"cell": "1.25 nm², 84 atoms before the gas, 2×2 k-points and 540 eV", "whole_molecule": {"held_by": "no bond or hydrogen bond, going by distances", "shortest_distances_Å": {"its Mo to the face's H": 2.87}, "binding_energy_eV": {"r²SCAN+rVV10": -0.35, "rev-vdW-DF2": -0.32, "optB88-vdW": -0.45, "HSE06-D3(BJ)": -0.51, "spread": "0.19 eV (54%)"}, "vibrations": "calculated", "desorption": {"log10_rate_constant_per_second": {"r²SCAN+rVV10": ["at once", "at once", "at once"], "rev-vdW-DF2": ["at once", "at once", "at once"], "optB88-vdW": ["at once", "at once", "at once"], "HSE06-D3(BJ)": [12.5, "at once", "at once"]}}}, "fastest_reaction_by_r²SCAN+rVV10_at_400_C": {"equation": "Si–H* + MoO₂Cl₂ → Si–Cl* + MoHO₂Cl", "sort": "a swap of its Cl for the hydrogen of the face's Si–H", "lengths_at_its_top_Å": {"Si–H, parting": 1.81, "Si–Cl, forming": 2.51, "Mo–H, forming": 1.85}, "barrier_eV": {"r²SCAN+rVV10": 1.34, "rev-vdW-DF2": 1.27, "optB88-vdW": 1.32, "HSE06-D3(BJ)": 1.26, "spread": "0.08 eV (6%)"}, "reaction_energy_with_the_by_product_in_the_gas_eV": {"r²SCAN+rVV10": 0.56, "rev-vdW-DF2": 0.51, "optB88-vdW": 0.5, "HSE06-D3(BJ)": 0.41, "spread": "0.15 eV (27%)"}, "desorption_barrier_of_the_by_product_eV": {"r²SCAN+rVV10": 0.39, "rev-vdW-DF2": 0.34, "optB88-vdW": 0.45, "HSE06-D3(BJ)": 0.54, "spread": "0.20 eV (51%)"}, "vibrations": "calculated", "log10_prefactor_per_second_at_400_C": 11.9}, "log10_rate_of_the_fastest_reaction_per_site_per_second": {"r²SCAN+rVV10": [-8.8, -8.2, -6.7], "rev-vdW-DF2": [-9.6, -7.8, -6.4], "optB88-vdW": [-8.3, -7.3, -6.0], "HSE06-D3(BJ)": [-7.0, -6.4, -5.3], "spread": [2.6, 1.8, 1.4]}, "other_reactions": [{"equation": "Si–H* + MoO₂Cl₂ → Si–(MoO₂Cl₂·H)*", "r²SCAN+rVV10": {"reaction_energy_eV": -0.55}, "notes_on_the_results": {"doubts": ["At 400 °C its product mostly falls back."]}}, {"equation": "Si–H* + MoO₂Cl₂ → Si–MoO₂Cl* + HCl", "doubts": ["Some of these results are doubtful; see the notes after them."], "r²SCAN+rVV10": {"reaction_energy_with_the_by_product_in_the_gas_eV": 0.8}, "notes_on_the_results": {"doubts": ["Its saddle is DFT's version of a proposed path's top, and wasn't joined to the reactants and the product, so a higher one may lie on the way."]}}]}, "HfO₂": {"cell": "1.19 nm², 105 atoms before the gas, 1×1 k-points and 540 eV", "doubts": ["Some of these results are doubtful; see the notes after them."], "whole_molecule": {"held_by": "2 bonds between its Mo and the face's O, 1 bond between its O and the face's Hf, 1 hydrogen bond between its Cl and the face's H and 1 hydrogen bond between its O and the face's H", "shortest_distances_Å": {"its Mo to the face's O": 2.07, "its O to the face's Hf": 2.21, "its Cl to the face's H": 2.14}, "its_most_stretched_bond": "Mo–Cl, by 9%", "bader_charge_of_the_bound_molecule_e": -0.22, "binding_energy_eV": {"r²SCAN+rVV10": -1.92, "rev-vdW-DF2": -1.5, "optB88-vdW": -1.7, "HSE06-D3(BJ)": -1.88, "ωB97M-V": -1.86, "spread": "0.42 eV (22%)"}, "vibrations": "calculated", "desorption": {"log10_prefactor_per_second_at_400_C": 18.1, "log10_rate_constant_per_second": {"r²SCAN+rVV10": [0.8, 4.7, 7.1], "rev-vdW-DF2": [4.8, 7.8, 9.7], "optB88-vdW": [3.0, 6.4, 8.5], "HSE06-D3(BJ)": [1.3, 5.0, 7.4], "ωB97M-V": [1.4, 5.1, 7.5], "spread": [4.0, 3.1, 2.6]}}}, "fastest_reaction_by_r²SCAN+rVV10_at_400_C": {"equation": "O–H* + MoO₂Cl₂ → O–MoO₂Cl* + HCl", "doubts": ["Some of these results are doubtful; see the notes after them."], "sort": "exchange of its Cl with the face's O–H", "lengths_at_its_top_Å": {"O–H, parting": 1.37, "H–Cl, forming": 1.44, "Mo–O, forming": 1.89}, "barrier_eV": {"r²SCAN+rVV10": 0.59, "rev-vdW-DF2": 0.48, "optB88-vdW": 0.54, "HSE06-D3(BJ)": 0.46, "ωB97M-V": 0.71, "spread": "0.25 eV (42%)"}, "reaction_energy_with_the_by_product_in_the_gas_eV": {"r²SCAN+rVV10": -1.02, "rev-vdW-DF2": -0.77, "optB88-vdW": -0.89, "HSE06-D3(BJ)": -1.1, "ωB97M-V": -1.01, "spread": "0.33 eV (32%)"}, "the_same_with_the_product_settled_to_a_lower_form_which_the_rates_do_not_use_eV": {"r²SCAN+rVV10": -1.22, "rev-vdW-DF2": -0.93, "optB88-vdW": -1.05, "HSE06-D3(BJ)": -1.31, "ωB97M-V": -1.21, "spread": "0.38 eV (31%)"}, "desorption_barrier_of_the_by_product_eV": {"r²SCAN+rVV10": 0.36, "rev-vdW-DF2": 0.33, "optB88-vdW": 0.36, "HSE06-D3(BJ)": 0.38, "ωB97M-V": 0.28, "spread": "0.10 eV (28%)"}, "vibrations": "calculated", "log10_prefactor_per_second_at_400_C": 12.4, "notes_on_the_results": {"doubts": ["An approximate top stands in for its transition state, so its rate is rough.", "Its top is a saddle that a separate search of ours found, and wasn't converged again here."]}}, "log10_rate_of_the_fastest_reaction_per_site_per_second": {"r²SCAN+rVV10": [4.2, 4.2, 4.1], "rev-vdW-DF2": [4.2, 4.2, 4.0], "optB88-vdW": [4.2, 4.2, 4.1], "HSE06-D3(BJ)": [4.2, 4.2, 4.1], "ωB97M-V": [4.2, 4.2, 4.1], "spread": [0.0, 0.0, 0.1]}, "other_reactions": [{"equation": "MoO₂Cl₂ → MoO₂Cl* + Cl*", "doubts": ["Some of these results are doubtful; see the notes after them."], "r²SCAN+rVV10": {"reaction_energy_eV": -1.87}, "notes_on_the_results": {"doubts": ["At 400 °C its product mostly falls back.", "One of its bonds parts where no saddle was located, so its saddle is that of another stage.", "Its saddle is very loose, or another motion's."]}}, {"equation": "O–H* + MoO₂Cl₂ → O–MoOCl₂(OH)*", "doubts": ["Some of these results are doubtful; see the notes after them."], "r²SCAN+rVV10": {"reaction_energy_eV": -1.96}, "notes_on_the_results": {"doubts": ["At 400 °C its product mostly falls back.", "Its reaction energy is that of a lower form of the product, to which no way was calculated."]}}], "notes_on_the_results": {"doubts": ["D3's coefficients for Mo switch near these structures, by a step of about 0.09 eV for each such atom, so HSE06-D3(BJ)'s values are less sure."]}}}, "co_reactant_on_what_the_precursor_leaves_at_250_C": {"HfO₂": {"the_fragment": "It's the product of O–H* + MoO₂Cl₂ → O–MoO₂Cl* + HCl. The fragment is taken as given. By r²SCAN+rVV10 at 250 °C and 10 Pa it forms at 10^4.2 s⁻¹ for each site. That first reaction has doubts of its own. An atom that is called the face's may be the fragment's.", "cell": "1.19 nm², 108 atoms before the gas, 1×1 k-points and 540 eV", "doubts": ["Some of these results are doubtful; see the notes after them."], "whole_molecule": {"held_by": "no bond or hydrogen bond, going by distances", "shortest_distances_Å": {"its H to the face's Hf": 3.26}, "bader_charge_of_the_bound_molecule_e": 0.0, "binding_energy_eV": {"r²SCAN+rVV10": -0.11, "rev-vdW-DF2": -0.09, "optB88-vdW": -0.12, "HSE06-D3(BJ)": -0.13, "ωB97M-V": -0.13, "spread": "0.04 eV (36%)"}, "vibrations": "calculated", "desorption": {"log10_prefactor_per_second_at_400_C": 12.9, "log10_rate_constant_per_second": {"r²SCAN+rVV10": [12.9, 12.9, 12.9], "rev-vdW-DF2": ["at once", 13.1, 13.0], "optB88-vdW": [12.8, 12.9, 12.8], "HSE06-D3(BJ)": [12.7, 12.8, 12.8], "ωB97M-V": [12.7, 12.8, 12.8], "spread": [null, 0.3, 0.2]}}}, "fastest_reaction_by_r²SCAN+rVV10_at_400_C": {"equation": "MoO₂Cl* + H₂ → MoHO₂* + HCl", "sort": "transfer of its hydrogen to the fragment's Cl", "lengths_at_its_top_Å": {"H–H, parting": 0.98, "H–Cl, forming": 1.57, "Mo–H, forming": 1.86}, "barrier_eV": {"r²SCAN+rVV10": 1.25, "rev-vdW-DF2": 1.19, "optB88-vdW": 1.25, "HSE06-D3(BJ)": 1.26, "ωB97M-V": 1.45, "spread": "0.26 eV (21%)"}, "top_eV": {"r²SCAN+rVV10": 1.14, "rev-vdW-DF2": 1.1, "optB88-vdW": 1.13, "HSE06-D3(BJ)": 1.13, "ωB97M-V": 1.32, "spread": "0.22 eV (19%)"}, "reaction_energy_with_the_by_product_in_the_gas_eV": {"r²SCAN+rVV10": 1.45, "rev-vdW-DF2": 1.33, "optB88-vdW": 1.4, "HSE06-D3(BJ)": 1.32, "ωB97M-V": 1.21, "spread": "0.24 eV (17%)"}, "desorption_barrier_of_the_by_product_eV": {"r²SCAN+rVV10": 0.41, "rev-vdW-DF2": 0.37, "optB88-vdW": 0.4, "HSE06-D3(BJ)": 0.39, "ωB97M-V": 0.15, "spread": "0.26 eV (63%)"}, "vibrations": "calculated", "log10_prefactor_per_second_at_400_C": 10.5}, "log10_rate_of_the_fastest_reaction_per_site_per_second": {"r²SCAN+rVV10": [-7.9, -5.2, -3.6], "rev-vdW-DF2": [-7.3, -4.9, -3.4], "optB88-vdW": [-7.6, -5.1, -3.5], "HSE06-D3(BJ)": [-7.6, -5.1, -3.5], "ωB97M-V": [-9.5, -6.6, -4.7], "spread": [2.2, 1.7, 1.3]}, "other_reactions": [{"equation": "MoO₂Cl* + H₂ → MoHOCl(OH)*", "r²SCAN+rVV10": {"top_eV": 1.35, "reaction_energy_eV": 0.51}, "notes_on_the_results": {"doubts": ["At 400 °C its product mostly falls back."]}}], "notes_on_the_results": {"doubts": ["D3's coefficients for Mo switch near these structures, by a step of about 0.09 eV for each such atom, so HSE06-D3(BJ)'s values are less sure."]}}}, "comparison": {"about": "These are calculated steps on ideal slabs, and no forecast of whether or where a film grows, even where the methods agree. A rule that we built on such steps called 22 of 50 published cases of selective deposition rightly (44%), where always saying “no selectivity” gets 25. What follows comes from the same states as the rates above. The precursor's uptake is how often an empty site gains it for at least a second. Where the bound molecule stays that long, every collision is assumed to count, less any that a calculated saddle before that state turns back. Otherwise it's the collisions times the chance of its likeliest reaction that leaves its central atom there. It has a range where a product can fall back or carry that atom off, or where the whole molecule, if it ignored its neighbours, would fill most sites but leaves within a second, as the further step that uses that state up takes a second or no time. Where r²SCAN+rVV10 has a by-product leave within that second, its calculated exit is the further step, and gives no range.", "log10_of_the_precursor's_uptake_on_H-terminated Si(110)_over_that_on_HfO₂": {"r²SCAN+rVV10": ["-13.0 to -9.9", "-13.9 to -8.7", "-12.4 to -7.8"], "rev-vdW-DF2": ["-13.8 to -10.0", "-14.3 to -8.7", "-12.2 to -7.8"], "optB88-vdW": ["-12.5 to -9.0", "-13.5 to -8.0", "-12.1 to -7.2"], "HSE06-D3(BJ)": ["-11.2 to -8.3", "-12.5 to -7.4", "-10.8 to -6.8"], "spread": [2.6, 1.8, 1.6]}, "at_400_C": "By r²SCAN+rVV10, on H-terminated Si(110) the precursor is taken up by reacting (Si–H* + MoO₂Cl₂ → Si–(MoO₂Cl₂·H)*), at about 10^-10 s⁻¹, or at about 10^-5 s⁻¹ if that product, which can fall back, is used up at once. On H-terminated Si(110) every H is taken to stay, but some may leave as H₂ at this temperature, and the uptake at the freed atoms, which is left out, could be far faster and so overturn any lead of the other face's. On HfO₂ the precursor is taken up by reacting (O–H* + MoO₂Cl₂ → O–MoO₂Cl* + HCl), at very roughly 10^4 s⁻¹. On HfO₂ the top is approximate, so the rate is rough. Its calculated uptake is at least tenfold faster on HfO₂ by all 4 methods."}}